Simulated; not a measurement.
{"formula": "CaHCl2", "space_group": "C2/m", "property": "Bader charges", "method": {"name": "r²SCAN+rVV10, with Bader's analysis of the density", "program": "our DFT code", "known_error": "In our tests on over 100 crystals, our DFT code's and VASP's mean charges of an element differed by 0.01 e in the median, and by about 0.3 e at most, in perchlorates, where our DFT code's match a calculation with all the electrons."}, "notes": ["A Bader charge is not an oxidation state: in a salt it's usually smaller, and in an alloy it also counts how the atoms share the space.", "Our own script averages the atoms' charges, and gives any maximum of the density on a bond between two like atoms of a non-metal or metalloid to those atoms.", "The remaining notes are on the crystal's structure and ground state.", "The gap of a halide in r²SCAN+rVV10 is typically 25 to 35% too narrow, by our tests."], "caution": "The crystal's structure or ground state is in some doubt; see the notes after the results.", "values": {"mean_charges_e": {"Ca": 1.6, "H": -0.01, "Cl": -0.8}, "mean_basin_volumes_Å3": {"Ca": 13.2, "H": 7.3, "Cl": 34.5}}, "structure": {"cell": {"a": 13.998, "b": 4.122, "c": 7.158, "beta": 117.95}, "sites": [["Ca", "4i", 0.2339, 0, 0.2367], ["H", "4i", 0.0018, 0, 0.9496], ["Cl", "4i", 0.1461, 0, 0.8019], ["Cl", "4i", 0.3655, 0, 0.6671]], "relaxed_in": "r²SCAN+rVV10", "starting_structure": "a calculated one from the Open Quantum Materials Database"}, "ground_state": {"method": "r²SCAN+rVV10", "program": "our DFT code", "energy_above_hull_meV_per_atom": 38, "magnetic_order": "none"}, "notes_on_the_results": {"notes": ["The remaining notes are on the crystal's structure and ground state.", "The crystal's relaxation began in space group P-1 with 8 atoms in the primitive cell, and ended within 0.03 Å of the higher symmetry of space group C2/m.", "The crystal's strongest bonds, judged by their lengths, formed layers before its relaxation, and now form a three-dimensional network."]}, "run_times": {"this_property": ["Our DFT code, r²SCAN+rVV10 single point with Bader charges (8 atoms, 225 k-points): 17 s on 4 vCPUs (Intel Xeon)."]}}